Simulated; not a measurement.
{"formula": "Cr3Ru", "space_group": "P4/mmm", "property": "relaxed structure and formation energy", "method": {"name": "r²SCAN", "program": "dft", "known_error": "On magnetic metals in our tests, it missed measured formation enthalpies by 0.08 eV per atom and volumes by 2% on average. Its competing phases and elements may have used any of our builds. Put on one zero, their energies agreed within 0.13 meV per atom in nine of ten, but about one magnetic run in fifty ended in another state."}, "notes": ["A learned potential took the relaxation's first steps, and DFT finished it. No distortion of lower symmetry was looked for, except any that an order of spins or orbitals brings, so the crystal may be unstable against one.", "The hull is built from a list of measured and predicted phases of these elements, in the same method. Most of those were relaxed by a learned potential and then loosely by DFT, which in a few left the potential's cell as it was.", "In our tests the cohesive energies of 22 transition metals missed by 0.4 eV per atom on average, and a compound carries its elements' errors in proportion.", "The states at the Fermi level are averaged over about 0.1 eV.", "A label such as Cr1 counts that element's sites, in the structure's order.", "The formation energy is relative to antiferromagnetic bcc Cr and hcp Ru.", "r²SCAN puts the magnetic metals Cr, Fe and Co too low in energy beside many of their compounds, so one that has been made can seem unstable, most of all where that element is among its competing phases. In our tests, the formation energies of CoSb, Co₂P, Zr₂Co, HfCo₂, FeGe, FeSi and Cr₃Si lay about 0.1 to 0.2 eV per atom above measured ones, but those of Pt's alloys with Cr or Fe (CrPt₃, FePt, FePt₃ and Fe₃Pt) lay about as far below.", "r²SCAN can give a metal moments that are too large, or that the real one lacks, and can choose the wrong order."], "values": {"formation_energy_eV_per_atom": 0.122, "energy_above_hull_meV_per_atom": 122, "cohesive_energy_eV_per_atom": 4.07, "band_gap_eV": 0.0, "states_at_fermi_level_per_eV_per_atom": 0.89, "unenhanced_sommerfeld_coefficient_mJ_per_K2_per_mol_of_atoms": 2.09, "density_g_per_cm3": 8.23, "volume_Å3_per_atom": 12.96, "magnetic_order": "ferrimagnetic", "kind_of_order_is_decided_in_this_method": true, "net_moment_μB_per_formula_unit": 1.97, "dimensions_of_bonding": 3, "is_polar": false, "nearest_neighbours_Å": {"Cr–Cr": 2.53, "Cr–Ru": 2.6}, "neighbours": {"Cr1": "12 Cr (8 at 2.53 and 4 at 2.93 Å) and 2 Ru at 3.03 Å", "Cr2": "9 Cr (4 at 2.53, 1 at 2.90 and 4 at 2.93 Å) and 4 Ru at 2.60 Å", "Ru": "10 Cr (8 at 2.60 and 2 at 3.03 Å) and 4 Ru at 2.93 Å"}, "lowest_mixture_of_other_formulas": [{"formula": "Cr", "share_of_atoms": 0.75}, {"formula": "Ru", "share_of_atoms": 0.25}], "energy_above_that_mixture_meV_per_atom": 122}, "measured": ["Measured on Cr3Ru (Cr3Si type, Pm-3n): band gap 0 eV (a metal, no gap)."], "structure": {"cell": {"a": 2.927, "c": 6.054}, "sites": [["Cr", "1a", 0, 0, 0], ["Cr", "2h", 0.5, 0.5, 0.2391], ["Ru", "1b", 0, 0, 0.5]], "relaxed_in": "r²SCAN", "before_relaxation": {"source": "a calculated one from the Alexandria database", "space_group": "P4/mmm", "cell": {"a": 2.88, "c": 5.956}, "sites": [["Cr", "1a", 0, 0, 0], ["Cr", "2h", 0.5, 0.5, 0.2295], ["Ru", "1b", 0, 0, 0.5]]}}, "notes_on_the_results": {"notes": ["Another structure of this formula, one built by analogy with a form of V₃Ru, in space group Fm-3m, lies 23 meV per atom above the crystal."]}, "run_times": {"relaxation_and_ground_state": ["The learned potential PET-OMat, first guess at the structure, which DFT may not use (4 atoms): 8 s on 4 vCPUs (AMD EPYC).", "r²SCAN single point, 2 runs (spin-polarised): 12 s (4 atoms, 192 k-points) and 95 s (8 atoms, 400 k-points, light settings) on 4 vCPUs.", "r²SCAN relaxation (4 atoms, 810 k-points, spin-polarised, 7 steps): 14 s on 4 vCPUs (AMD EPYC).", "r²SCAN relaxation, 4 runs (spin-polarised): from 25 s (4 atoms, 4,046 k-points, 7 steps) to 90 s (8 atoms, 400 k-points, 12 steps) on 16 vCPUs, summing to 3.3 min.", "r²SCAN single point, 13 runs (light settings): from 7 s (4 atoms, 800 k-points, spin-polarised) to 34 s (8 atoms, 400 k-points, spin-polarised) on 4 vCPUs, summing to 3.6 min.", "r²SCAN single point, 2 runs (8 atoms, 400 k-points, spin-polarised, light settings): 9 to 13 s each on 16 vCPUs (AMD EPYC).", "r²SCAN single point with band energies (4 atoms, 4,046 k-points, bands at 364 k-points, spin-polarised): 13 s on 16 vCPUs (AMD EPYC).", "Together these used 85 vCPU-minutes."]}}